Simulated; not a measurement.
{"subject": "A step of wet etching: the Si–O bond of Si(CH₃)₂(OH)–OH, attacked in water by HF with H₃O⁺, with 3 further water molecules", "context": "The cluster is a free molecule that stands for one site of a low-k organosilicate, with no lattice to hold it. The etchant is met in acidified HF. Clusters and etchants are crossed systematically, so this needn't be a workable etch, and one step's rate isn't a film's etch rate.", "cluster_smiles": "C[Si:1](C)(O)[OH:2]", "etchant_smiles": "[FH:3].[OH3+]", "numbered_atoms": "1 is the centre, 2 leaves it, and 3 or an atom like it attacks. Protons on N, O, S and halogens are free to move, so the names are of the starting forms.", "total_charge": 1, "method": {"search": "A learned potential (OrbMol-v2), with a correction for the solvent that we fitted to DFT, searched at random for the complexes, intermediates and saddles, with protons passing directly or by way of the other molecules. It kept only paths on which the named etchant breaks the named bond, though a water may bind the centre too, and which leave the cluster's other bonds whole. So an attack by another of the molecules, on another bond or on a capping group may be faster. Most of that search ran on a quicker network that we taught to copy the potential, which then refined the lowest. All structures are closed shells, so no path by way of radicals, or of the solid's own electrons and holes, was searched.", "structures_and_vibrations": "B3LYP-D4 in PySCF, in a C-PCM continuum of water with SMD's radii (but at least 2 Å for metals), then converged the lowest candidates, followed each saddle downhill to both its ends by relaxations in short steps, and gave the vibrations, by differences of its forces. Its basis is def2-SVP on H to F, and def2-TZVP on heavier atoms without the main groups' f functions, with diffuse functions on N, chalcogens and halogens. Every structure, vibration and energy here is from DFT or beyond. ", "energies": "Final energies are single points by PySCF, in the def2-TZVPD basis with density fitting, in SMD's continuum of water at 25 °C, with SMD18's radii for Br and I and at least 2 Å for each metal. Elements past Kr have def2's scalar-relativistic core potentials, and there is no other relativity, no spin–orbit coupling and no counterpoise correction. The second continuum is C-PCM, with 1.2 times the van der Waals radii (1.32 Å for H, and at least 2.4 Å for metals) and no surface tensions. The values in a vacuum are on the same structures. There most ions with two or more negative charges don't bind their last electrons, which only the basis holds in. CCSD(T) is a composite estimate of its basis limit in a vacuum, with ωB97M-V's solvation energy added: Hartree–Fock in quadruple zeta, MP2's correlation extrapolated from triple and quadruple zeta (both by PySCF), and Psi4's DLPNO-CCSD(T) less its local MP2 in triple zeta, with its normal cut-offs, but for a tight one on pairs and looser ones on triples. The bases are jun-cc-pV(n+d)Z for H, B to F and Al to Cl, cc-pwCVnZ for the d block, and aug-cc-pwCVnZ less its highest diffuse shell for the heavier p block, with core potentials from Cu on. The d block's outer cores and the heavier p block's d shells are correlated, and other cores are frozen. On 14 small reactions of ours, the local approximation was 0.014 eV (0.6% of their mean size) from canonical CCSD(T) on average, and at most 0.04 eV (3%), and bound every complex a little too weakly.", "charges_and_bond_orders": "Charges, Wiberg's bond orders (both in intrinsic atomic orbitals) and frontier levels are ωB97M-V's in SMD. Atoms are numbered by their lines in that point's own structure, and angles are in degrees.", "free_energies": "A free energy adds to each method's energy the zero-point and thermal terms of a rigid rotor and harmonic oscillator, with Grimme's free-rotor entropy for soft modes, at 1 mol/L. Each state is the lowest arrangement that was found for it, with no symmetry number or entropy of conformers, so values are for one bond. Changes of conformer and of hydrogen bonds, the moves of protons away from an intermediate's centre or within the reactants' and products' complexes, and a metal's uptake of water are all taken to be fast.", "barriers_and_rates": "The barrier is the largest rise in free energy along the path, from the separate reactants, their complex, or any intermediate that is reached before that rise's top. B3LYP-D4, with estimated thermal terms, judges which minima off the path are so reached. But where such a minimum seemed deep enough to raise the barrier, and its way in lay within about 30 kJ/mol of that top, ωB97M-V at 25 °C settles it for all methods. Every method's barrier is along the path that is lowest by ωB97M-V, which needn't be its own lowest. Rates are Eyring's, with no tunnelling or recrossing. The continuum is that of pure water at 25 °C at every temperature, which is a rough stand-in for a hot or concentrated bath, and its own entropy is counted in the energy. Bringing molecules together costs a gas's entropy here, so a barrier from the separate reactants probably grows too fast with temperature, by roughly 15 kJ/mol in 100 K, and these rates give no reliable activation energy."}, "known_errors": "These calculations missed their check against measurements, in every method. On 31 measured rates of molecules in water, ωB97M-V's barriers are 13 kJ/mol (17%) off on average, which is over a hundredfold in rate. It orders 49 of 53 clearly different pairs of molecules' rates rightly, but its differences are about as far off as the measured ones are large. Against 19 etch rates of Si, Ge and their compounds, each taken as one site's barrier, it's 27 kJ/mol (30%) off, and orders only 16 of 21 clear pairs rightly, so it doesn't predict selectivities. Its 22 activation energies are 30 kJ/mol (51%) too low on average. No molecule tested an oxidation, fluoride's attack on Si, or any bond of Si or Ge but Si–O, and nothing tested HfO₂, ZrO₂, a low-k film or any III–V compound but AlN. For Si–O bonds, ωB97M-V's barriers are 13 kJ/mol (19%) too high on average for four methylsiloxanes with H₃O⁺ and OH⁻, but 30 (30%) too low against six etch rates of silica. In our own tests, three new searches in place of the one, with an earlier and less thorough way of following them up, moved 102 barriers by 4 kJ/mol (6%) on average, 13 of them by over 10, and by at most 26. Converging and vibrating the structures again in a triple-zeta basis on every atom moved 21 smaller cases' barriers by 1.2 kJ/mol (1.4%) on average, and by at most 4. The forces leave out the grid's response. Adding it, on a finer grid, moved 34 structures' free energies by 0.3 kJ/mol on average (0.4% of a typical barrier), and by at most 3.", "separate_reactants": {"about": "The zero of every level is the cluster alone at 1 mol/L, and the etchant together with its waters at 1 mol/L, each in the continuum. That leaves out the coming together of HF and H₃O⁺ from a dilute bath, whose free energy is +21 kJ/mol by ωB97M-V at 1 mol/L, from three waters round each.", "cluster": {"centre": "Si2", "centre's_charge": 1.74, "centre's_neighbours": [{"atoms": "Si2–O5", "group": "OH, which leaves", "length_ang": 1.668, "bond_order": 0.74, "charge": -0.92, "hydrogen_bonds_accepted": 0}, {"atoms": "Si2–C1", "group": "CH₃", "length_ang": 1.849, "bond_order": 0.83, "charge": -0.93, "angle_from_the_leaving_atom": 106}, {"atoms": "Si2–C3", "group": "CH₃", "length_ang": 1.857, "bond_order": 0.8, "charge": -0.94, "angle_from_the_leaving_atom": 110}, {"atoms": "Si2–O4", "group": "OH", "length_ang": 1.668, "bond_order": 0.74, "charge": -0.92, "hydrogen_bonds_accepted": 0, "angle_from_the_leaving_atom": 110}], "highest_filled_eV": -10.526, "lowest_empty_eV": 0.818}, "etchant_with_its_waters": {"molecules": "HF + H₃O⁺ + 3 H₂O", "highest_filled_eV": -12.274, "imaginary_modes_counted_as_real_per_cm": ["30i"]}}, "mechanism": "direct: no adduct of the new group was found to lie on the path", "lowest_path_found": [{"point": "the reactants' complex", "molecules": "SiC₂H₈O₂ + HF + H₃O⁺ + 3 H₂O", "free_energy_at_25_C_kJ_per_mol": {"ωB97M-V": 11.6, "PBE0-D3(BJ)": 7.6, "r²SCAN-D4": 11.0, "LC-ωPBE-D3(BJ)": 13.2, "CCSD(T)": 10.3, "ωB97M-V in C-PCM": 2.1}, "energy_without_thermal_terms_by_ωB97M-V_kJ_per_mol": -46.1, "centre": "Si2", "centre's_charge": 1.75, "centre's_neighbours": [{"atoms": "Si2–O5", "group": "OH, which leaves", "length_ang": 1.681, "bond_order": 0.68, "charge": -0.86, "hydrogen_bonds_accepted": 1}, {"atoms": "Si2–C1", "group": "CH₃", "length_ang": 1.846, "bond_order": 0.83, "charge": -0.93, "angle_from_the_leaving_atom": 110}, {"atoms": "Si2–C3", "group": "CH₃", "length_ang": 1.848, "bond_order": 0.83, "charge": -0.93, "angle_from_the_leaving_atom": 110}, {"atoms": "Si2–O4", "group": "OH", "length_ang": 1.669, "bond_order": 0.72, "charge": -0.84, "hydrogen_bonds_accepted": 1, "angle_from_the_leaving_atom": 103}]}, {"point": "saddle 1", "what": "Between the two ends of its descents, Si2–F6 forms, Si2–O5 breaks, H18 moves from O9 to O5, H19 moves from F6 to O7 and H20 moves from O7 to O10.", "unstable_mode_per_cm": "227i", "that_mode_mostly_changes": ["F6–H19", "O7–H19", "Si2–F6"], "free_energy_at_25_C_kJ_per_mol": {"ωB97M-V": 56.8, "PBE0-D3(BJ)": 60.3, "r²SCAN-D4": 56.4, "LC-ωPBE-D3(BJ)": 62.1, "CCSD(T)": 64.8, "ωB97M-V in C-PCM": 53.0}, "energy_without_thermal_terms_by_ωB97M-V_kJ_per_mol": -5.3, "centre": "Si2", "centre's_charge": 1.7, "centre's_neighbours": [{"atoms": "Si2–O5", "group": "OH₂, which leaves", "length_ang": 1.817, "bond_order": 0.49, "charge": -0.71, "hydrogen_bonds_accepted": 0}, {"atoms": "Si2–C1", "group": "CH₃", "length_ang": 1.847, "bond_order": 0.85, "charge": -0.91, "angle_from_the_leaving_atom": 98}, {"atoms": "Si2–C3", "group": "CH₃", "length_ang": 1.853, "bond_order": 0.84, "charge": -0.91, "angle_from_the_leaving_atom": 97}, {"atoms": "Si2–O4", "group": "OH", "length_ang": 1.671, "bond_order": 0.73, "charge": -0.87, "hydrogen_bonds_accepted": 1, "angle_from_the_leaving_atom": 93}, {"atoms": "Si2–F6", "group": "F", "length_ang": 2.289, "bond_order": 0.17, "charge": -0.59, "hydrogen_bonds_accepted": 1, "angle_from_the_leaving_atom": 173}], "other_changing_bonds": [{"atoms": "O5–H18", "length_ang": 1.066, "bond_order": 0.58}, {"atoms": "F6–H19", "length_ang": 1.149, "bond_order": 0.4}, {"atoms": "O7–H19", "length_ang": 1.199, "bond_order": 0.43}, {"atoms": "O9–H18", "length_ang": 1.427, "bond_order": 0.25}]}, {"point": "the products' complex", "molecules": "SiC₂H₇OF + H₃O⁺ + 4 H₂O", "free_energy_at_25_C_kJ_per_mol": {"ωB97M-V": -15.2, "PBE0-D3(BJ)": -15.3, "r²SCAN-D4": -13.8, "LC-ωPBE-D3(BJ)": -9.8, "CCSD(T)": -18.4, "ωB97M-V in C-PCM": -22.2}, "energy_without_thermal_terms_by_ωB97M-V_kJ_per_mol": -77.2, "centre": "Si2", "centre's_charge": 1.78, "centre's_neighbours": [{"atoms": "Si2–O5", "group": "OH₃, which leaves", "length_ang": 4.649, "bond_order": 0, "charge": -0.61, "hydrogen_bonds_accepted": 0}, {"atoms": "Si2–C1", "group": "CH₃", "length_ang": 1.842, "bond_order": 0.84, "charge": -0.93}, {"atoms": "Si2–C3", "group": "CH₃", "length_ang": 1.845, "bond_order": 0.83, "charge": -0.94}, {"atoms": "Si2–O4", "group": "OH", "length_ang": 1.647, "bond_order": 0.77, "charge": -0.88, "hydrogen_bonds_accepted": 1}, {"atoms": "Si2–F6", "group": "F", "length_ang": 1.653, "bond_order": 0.58, "charge": -0.58, "hydrogen_bonds_accepted": 1}]}], "barrier": {"at_25_C_kJ_per_mol": {"ωB97M-V": 56.8, "PBE0-D3(BJ)": 60.3, "r²SCAN-D4": 56.4, "LC-ωPBE-D3(BJ)": 62.1, "CCSD(T)": 64.8, "ωB97M-V in C-PCM": 53.0}, "range_over_the_methods_kJ_per_mol": 11.8, "that_range_as_percent_of_ωB97M-V's_barrier": 21, "by_ωB97M-V_it_runs": "from the separate reactants to saddle 1", "its_parts_by_ωB97M-V_kJ_per_mol": {"energy_in_a_vacuum": -81.2, "the_continuum": 75.9, "zero_point_energy": 9.1, "thermal_enthalpy": -0.4, "minus_T_times_entropy": 53.5}, "the_same_rise_by_the_structures'_B3LYP-D4_kJ_per_mol": 61.7}, "rates": [{"celsius": 25, "barrier_by_ωB97M-V_kJ_per_mol": 56.8, "log10_of_the_rate_per_second_with_1_mol_per_L_of_etchant_with_its_parts_together": {"ωB97M-V": 2.8, "PBE0-D3(BJ)": 2.2, "r²SCAN-D4": 2.9, "LC-ωPBE-D3(BJ)": 1.9, "CCSD(T)": 1.4, "ωB97M-V in C-PCM": 3.5}}, {"celsius": 80, "barrier_by_ωB97M-V_kJ_per_mol": 67.3, "log10_of_the_rate_per_second_with_1_mol_per_L_of_etchant_with_its_parts_together": {"ωB97M-V": 2.9, "PBE0-D3(BJ)": 2.4, "r²SCAN-D4": 3.0, "LC-ωPBE-D3(BJ)": 2.1, "CCSD(T)": 1.7, "ωB97M-V in C-PCM": 3.5}}], "net_reaction": {"about": "That bond's reaction with the neutral reagent, between separate molecules in the continuum with no explicit water, each at 1 mol/L but for water, which is pure. Against eight measured equilibria, ωB97M-V's net reactions are 28 kJ/mol (109%) too favourable for the four in which HF replaces a borate's OH, and 6 (47%) off on average for the rest. Against the NBS tables (Wagman et al., J. Phys. Chem. Ref. Data 11, Suppl. 2, 1982), ωB97M-V in SMD hydrates a lone HF 14 kJ/mol (43%) too weakly, and a water 4 kJ/mol (16%) too strongly, which by itself makes the side with HF too high.", "smiles": "C[Si](C)(O)O + F >> C[Si](C)(O)F + O", "free_energy_at_25_C_kJ_per_mol": {"ωB97M-V": -42.7, "PBE0-D3(BJ)": -41.2, "r²SCAN-D4": -44.8, "LC-ωPBE-D3(BJ)": -41.8, "CCSD(T)": -42.2, "ωB97M-V in C-PCM": -40.1}, "energy_without_thermal_terms_by_ωB97M-V_kJ_per_mol": -51.4}, "other_saddles_or_held_points": {"about": "These are the structures' own B3LYP-D4 energies, with no thermal terms, above the reactants' complex. None is on the paths above.", "list": [{"between": ["the products' complex", "an adduct"], "is_a_saddle": true, "energy_kJ_per_mol": 31.4, "changing_bonds_ang": ["Si–O 2.34", "O–H 1.10", "O–H 1.35"]}, {"between": ["an adduct", "an adduct"], "is_a_saddle": true, "energy_kJ_per_mol": 38.4, "changing_bonds_ang": ["O–H 1.16", "O–H 1.26"]}, {"between": ["the reactants' complex", "an adduct"], "is_a_saddle": true, "energy_kJ_per_mol": 61.8, "changing_bonds_ang": ["Si–F 2.19", "O–H 1.07", "F–H 1.19", "O–H 1.42", "O–H 1.17"]}, {"between": ["the reactants' complex", "an adduct"], "is_a_saddle": true, "energy_kJ_per_mol": 72.1, "changing_bonds_ang": ["Si–F 2.12", "F–H 1.18", "O–H 1.17"]}]}, "starts_in_the_search": 8932, "series": ["Si–OH, with OH or CH₃ on the centre, in which what changes is the number of CH₃ groups on the centre", "Si(CH₃)₂(OH)–OH with each etchant"], "structures_ang": {"the separate cluster": ["C 1.542 0.029 0.908", "Si 0.007 0.351 -0.070", "C -1.054 -1.139 -0.388", "O 0.514 1.004 -1.518", "O -0.861 1.484 0.795", "H 1.293 -0.378 1.901", "H 2.119 0.958 1.053", "H 2.187 -0.698 0.390", "H -1.390 -1.589 0.561", "H -0.496 -1.903 -0.954", "H -1.950 -0.868 -0.972", "H -0.137 1.092 -2.231", "H -1.775 1.659 0.525"], "the reactants' complex": ["C -0.831 -0.427 2.883", "Si -0.308 -0.998 1.208", "C -0.563 -2.797 0.870", "O -1.133 -0.073 0.090", "O 1.297 -0.590 0.923", "F -1.735 2.273 0.300", "O 1.249 0.661 -2.986", "O -1.033 -0.800 -2.482", "O 2.066 1.316 -0.666", "O 0.740 3.406 -0.014", "H -0.697 0.662 2.987", "H -0.227 -0.923 3.661", "H -1.890 -0.668 3.066", "H -0.301 -3.044 -0.171", "H 0.069 -3.406 1.537", "H -1.614 -3.080 1.043", "H -1.502 1.297 0.219", "H -1.130 -0.351 -0.868", "H 1.889 0.118 -3.474", "H 2.003 -1.042 1.411", "H 1.753 1.044 -1.615", "H 0.445 0.098 -2.881", "H -0.948 -1.762 -2.587", "H -1.812 -0.553 -3.008", "H 1.793 0.574 -0.034", "H 1.551 2.164 -0.391", "H 1.045 3.799 0.819", "H -0.178 3.102 0.159"], "saddle 1": ["C -2.150 0.970 2.133", "Si -1.010 0.488 0.762", "C -1.131 -1.159 -0.077", "O 0.434 1.321 0.654", "O -1.790 1.454 -0.566", "F 0.210 -0.651 2.327", "O 1.862 -2.108 1.515", "O 1.674 0.852 -1.757", "O -0.802 1.174 -2.835", "O 2.583 -1.617 -0.937", "H -3.155 0.564 1.930", "H -2.235 2.068 2.184", "H -1.810 0.597 3.107", "H -0.188 -1.397 -0.591", "H -1.940 -1.158 -0.823", "H -1.331 -1.955 0.654", "H 1.075 1.101 1.348", "H -1.414 1.337 -1.556", "H 1.025 -1.357 1.929", "H 2.128 -1.890 0.557", "H 1.339 1.152 -0.878", "H 2.666 -2.031 2.056", "H -1.112 0.365 -3.273", "H 2.368 1.482 -2.009", "H -1.939 2.404 -0.409", "H 0.155 1.021 -2.619", "H 2.212 -2.282 -1.538", "H 2.274 -0.745 -1.287"], "the products' complex": ["C -1.353 -2.574 -0.942", "Si 0.129 -1.795 -0.177", "C 1.400 -2.928 0.534", "O -0.389 -0.673 0.911", "O -0.870 2.701 -0.811", "F 0.901 -0.955 -1.373", "O -0.079 1.260 -2.798", "O -2.380 1.125 0.517", "O 1.163 3.054 0.704", "O 1.400 0.807 2.294", "H -1.912 -3.154 -0.189", "H -2.027 -1.808 -1.358", "H -1.058 -3.258 -1.754", "H 1.789 -3.611 -0.239", "H 0.960 -3.535 1.342", "H 2.245 -2.357 0.952", "H -1.740 0.385 0.675", "H -0.062 2.861 -0.192", "H 0.272 -0.175 1.459", "H 0.610 1.675 -3.340", "H 0.338 0.467 -2.408", "H -0.538 2.164 -1.615", "H -1.528 2.092 -0.298", "H -3.100 0.742 -0.008", "H 1.268 2.289 1.320", "H 1.088 3.838 1.270", "H 2.295 0.430 2.293", "H 1.181 0.935 3.232"]}, "run_times": ["search by a learned potential (OrbMol-v2) plus a model of solvation (28 atoms): 709 s on 32 vCPUs (AMD EPYC).", "convergence of saddles, with the descents to their ends, by B3LYP-D4 in C-PCM water, in PySCF, 8 runs (28 atoms): 248 to 1,663 s each on 8 vCPUs (AMD EPYC, Intel Xeon).", "relaxation of the lowest candidates by B3LYP-D4 in C-PCM water, in PySCF, 2 runs (28 atoms): 275 to 381 s each on 8 vCPUs (AMD EPYC, Intel Xeon).", "vibrations by B3LYP-D4 in C-PCM water, in PySCF, 3 runs (28 atoms): 648 to 873 s each on 16 vCPUs (AMD EPYC).", "def2-TZVPD single points in PySCF, in four functionals in SMD water, and in ωB97M-V also in C-PCM and a vacuum, 11 runs (2 to 28 atoms): 11 to 1,012 s each on 4 vCPUs (AMD EPYC, Intel Xeon).", "search by a learned potential (OrbMol-v2) plus a model of solvation, 3 runs (12 to 15 atoms): 17 to 392 s each on 16 vCPUs (AMD EPYC).", "relaxation of the lowest candidates by B3LYP-D4 in C-PCM water, in PySCF, 5 runs (2 to 15 atoms): 12 to 165 s each on 4 vCPUs (AMD EPYC, Intel Xeon).", "vibrations by B3LYP-D4 in C-PCM water, in PySCF, 5 runs (2 to 15 atoms): 7 to 311 s each on 4 vCPUs (AMD EPYC).", "search by a learned potential (OrbMol-v2) plus a model of solvation, 2 runs (2 to 3 atoms): 10 to 11 s each on 4 vCPUs (AMD EPYC)."]}